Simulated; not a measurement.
{"formula": "CaSnSi4O10", "space_group": "P4/ncc", "property": "orbital make-up of the electronic states", "method": {"name": "r²SCAN, with Löwdin's projections of the states", "program": "our DFT code", "known_error": "In our tests on 61 crystals, our DFT code and VASP agreed within 0.05 eV on a centre and 1 point on a share nine times in ten, but another choice of orbitals often changes a share by 10 to 60% of itself, and typically moves a centre by 0.1 eV, or by 0.3 for an early metal's d and 0.7 for a metal's p."}, "notes": ["Our DFT code projects the states on free atoms' orbitals, made orthogonal by Löwdin's method, and our own script averages over energy, so counts and shares are approximate.", "A shell's centre is the mean energy of the middle 80% of its filled states, over all its element's atoms, and its marks are the means around their 10% and 90% points. Its count includes its share of the bonds, so a formally empty shell has one too.", "What a shell has below the lowest energy that is counted, as in the 2s bands of N, O and F, is left out, so its count can be short.", "Energies are from the valence-band top, and states are counted down to −12 eV, or −17 for Sn 5s. A shell may have gaps between its marks, so its centre is a mean and needn't be a level. Weight in a distant band can pull a mark far out, and the centre too.", "The shares of the highest filled and the lowest empty state are means over any states that are degenerate with them. Those within 0.3 eV can differ, since a flatter band nearby can outweigh that state.", "The rest of the states lies in shells that aren't named, such as most elements' outer s, or in no orbital, as between the atoms. Most metals' empty p shells aren't projected on, so their neighbours' counts and shares take in part of that weight.", "The empty d shell of Ca is projected on for the shares, and not for the counts.", "The d shell of Ca is wide enough to take in part of the neighbours' states, so its weight in the filled states can be too high.", "These states are calculated without spin–orbit coupling, which would split Sn 5p.", "The remaining notes are on the crystal's structure and ground state.", "The gap in r²SCAN is typically 20 to 30% too narrow, by our tests."], "structure": {"origin_choice": 2, "cell": {"a": 7.413, "c": 15.901}, "sites": [["Ca", "4b", 0.75, 0.25, 0], ["Sn", "4c", 0.25, 0.25, 0.0371], ["Si", "16g", 0.0035, 0.5876, 0.1529], ["O", "8f", 0.5543, 0.4457, 0.25], ["O", "16g", 0.0019, 0.1952, 0.8647], ["O", "16g", 0.0134, 0.6487, 0.4129]], "relaxed_in": "r²SCAN", "starting_structure": "a calculated one from the Materials Project"}, "values": {"filled_shells": {"Sn 5s": {"electrons_per_atom": 1.7, "centre_eV": -3.26, "lower_mark_eV": -7.5, "upper_mark_eV": 0.0}, "Sn 5p": {"electrons_per_atom": 1.1, "centre_eV": -3.56, "lower_mark_eV": -5.9, "upper_mark_eV": 0.0}, "Si 3p": {"electrons_per_atom": 0.9, "centre_eV": -6.2, "lower_mark_eV": -8.8, "upper_mark_eV": -3.2}, "O 2p": {"electrons_per_atom": 5.2, "centre_eV": -4.22, "lower_mark_eV": -8.3, "upper_mark_eV": -2.1}}, "shares_within_0.3_eV_of_the_valence_band_top_percent": {"Sn 5s": 40, "O 2p": 35, "Sn 5p": 14, "Si 3p": 2, "Ca 3d": 1, "the rest": 8}, "shares_within_0.3_eV_of_the_conduction_band_bottom_percent": {"Sn 5p": 48, "O 2p": 9, "Ca 3d": 7, "Sn 5s": 6, "Si 3p": 4, "the rest": 25}, "shares_of_the_highest_filled_state_percent": {"Sn 5s": 41, "O 2p": 35, "Sn 5p": 15, "Si 3p": 3, "the rest": 5}, "shares_of_the_lowest_empty_state_percent": {"Sn 5p": 49, "O 2p": 9, "Sn 5s": 6, "Ca 3d": 5, "Si 3p": 3, "the rest": 29}}, "ground_state": {"method": "r²SCAN", "program": "our DFT code", "energy_above_hull_meV_per_atom": 56, "magnetic_order": "none"}, "run_times": {"this_property": ["Our DFT code, r²SCAN single point with density of states, 2 runs (64 atoms, 48 k-points, 256-point k-mesh for the density of states): 99 s to 3.4 min each on 16 vCPUs.", "Of these, the runs added for the analysis of the shells (methods run: r²SCAN) used 26 vCPU-minutes.", "Of these, the runs added for the analysis of the band edges (methods run: r²SCAN) used 55 vCPU-minutes.", "A calculation may also rest on runs that weren't added for it."]}}